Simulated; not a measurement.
{"title": "HCl breaking the last Ge–Si back bond of (*Si)GeH₂F, on Si(111), with one H on each top Si atom", "sort": "cleavage of the last back bond", "process": "chemical etching, by neutral molecules or atoms in a vacuum, with no ions, light or solvent", "equation": "(*Si)GeH₂F + HCl(g) → *SiH + GeH₂ClF(g)", "notation": "A star marks an atom that is bound to the rest of the solid, a dot a dangling bond, and (g) one molecule or atom in the gas.", "surface": "Si(111), with one H on each top Si atom. In place of one H, a further Ge atom with H, H and F was bound to the surface.", "molecules": ["HCl, hydrogen chloride"], "series": [{"series": "A molecule breaks one of a surface atom's bonds (the proton's relay: none; the surface: Si(111), with one H on each top Si atom; the site: 1; the bond: to *Si (a back bond); the atom's end groups: H₂F; the atom's bonds to the solid: 1; the added atom: Ge)", "what_changes": "the etchant", "here": "HCl"}, {"series": "A molecule breaks one of a surface atom's bonds (the etchant: HCl; the proton's relay: none; the surface: Si(111), with one H on each top Si atom; the site: 1; the bond: to *Si (a back bond); the atom's bonds to the solid: 1; the added atom: Ge)", "what_changes": "the atom's end groups", "here": "H₂F"}], "method": {"slab": "The slab was cut from the bulk crystal, with 3 bilayers and an H-capped back. The lowest bilayer and its H are held. For this record DFT relaxed all but the 27 held atoms of the slab's 75 (GeSi₅₄H₁₉F), in a periodic cell of 11.53 by 11.53 Å at 120° (1.15 nm²) that is 27.5 Å high. The cell's sides and the held atoms' places were set beforehand, with our DFT code, another plane-wave PAW code.", "dft": "Plane-wave PAW DFT in VASP 6.6.1, with a cutoff of 500 eV, a 2×2 mesh of k-points shifted from Γ by 0.5 and 0.5 of a step, Gaussian smearing of 0.01 eV and a dipole correction. Each gas is one molecule in a box, at the same cutoff. The PAW datasets are VASP's Cl_h, F_GW_new, Ge_d, H_GW and Si, whose projectors are applied in real space on slabs. Structures were converged on r²SCAN+rVV10's own forces, to 0.03 eV/Å unless a doubt says otherwise, by our optimiser, in which a learned potential only chooses the next point. Each energy is then a single point from a fresh start, with its total moment held at a whole number. Where a closed shell on a slab had orbitals that polarise easily, or a narrow gap, a start with opposed moments was tried too, and a triplet if that won, if the gap was narrow or, in r²SCAN+rVV10, if one atom had filled and empty levels close together. A molecule with a small gap was tried at other total moments. Other methods began from r²SCAN+rVV10's moments, and on a slab kept an open shell's total. The lowest state is given, and that search can miss a lower one. The values in HSE06-D3(BJ), rev-vdW-DF2 and RPBE are such single points on r²SCAN+rVV10's structures, and not those methods' own minima or saddles. RPBE has no dispersion term, so can put a state that dispersion binds, as it does a large adsorbed molecule, far too high. Short launches in RPBE start each run, seed its spins, and print the charges of r²SCAN+rVV10's orbitals, which they then hold still. Their energies and forces, of which VASP can warn, aren't used. HSE06's exact exchange is on VASP's coarser grid (PRECFOCK = Fast), which by an estimate puts about 1% of such cases off by 0.02 to 0.05 eV, or over 10% of a small value.", "search": "Paths were searched with the potential PET-MAD (PET-MAD-S 1.6, learned from r²SCAN without spin), with D3(BJ) added. From 1 choice of reacting atoms it relaxed 95 poses with the bonds half made, tried to climb from 1 of them to saddles, and drove the bonds from 10 other starts, and found 10 paths, repeats included. 2 of the lowest paths were then tried in DFT. The record gives one that runs downhill from the gas if there is one, and otherwise the lowest, preferring those without side reactions. Each saddle has a negative curvature in DFT, and was followed down on both sides. A lower path, or another reaction altogether, may exist. Any barrier between the gas and the path's start wasn't searched for in DFT. Beside those counts, a second search from 21 new starts, with another learned potential, offered DFT one further path. The lowest product was also sought by a second search, from new starts.", "clusters": "A value “on a cluster” is the slab's in HSE06-D3(BJ), plus the named method's less HSE06-D3(BJ)'s on H12ClFGeSi4, which is cut from each structure around the reacting atoms, with H on its 9 cut bonds. A gas is its own cluster. Those runs are PySCF's, all-electron and scalar-relativistic (X2C), with density fitting and no counterpoise correction. The functionals are in x2c-TZVPPall with added diffuse functions, and the VV10 and rVV10 terms are evaluated on densities that were converged without them. CCSD(T) is on restricted Hartree–Fock orbitals in x2c-TZVPPall, with a frozen core, and without the empty natural orbitals that MP2 and HSE06 hardly fill. MP2 adds those orbitals and the step to x2c-QZVPPall with diffuse functions, without extrapolating. Whatever the cluster leaves out, such as most of a molecule's binding by dispersion, stays the hybrid's. As a test of the cut, the change from r²SCAN+rVV10 to HSE06-D3(BJ) in the barrier differs by 0.03 eV between cluster and slab, or 2% of that value. In six steps of deposition, ωB97M-V's values on a cluster lay a mean 0.07 eV (6%) from its values on the whole slab in our DFT code, mostly binding more, and 0.19 eV (25%) for one adsorption.", "zero_point_terms": "They are harmonic, from the vibrations of 10 atoms at and around the reacting bonds, with all the others held. DFT's are from central differences of 0.03 Å, which soften the turning of an X–H, so that a free H₂'s or HF's reads up to about 200i cm⁻¹. "}, "known_errors": ["Where 17 saddles from the same search were set against experiments, mostly for small molecules on silicon and metals, r²SCAN+rVV10's energy from the gas was off by 0.38 eV on average (70% of their mean size), and too low in 16. Against seven measured activation energies of eliminations from silanes, halodisilanes and germanes in the gas, r²SCAN+rVV10 with zero-point terms was off by 0.18 eV on average (8%), and missed our mark on the changes between like reactions (0.28 eV off, or about 100% of their mean size). On those molecules ωB97M-V (7%) and CCSD(T) (5%) met our marks. The highest step of one atom's removal didn't predict the measured activation energies of eight whole etches of Si and SiO₂, and missed our mark. Three of those, all by halogens or their atoms, had a stage for which no path to a stable product was found, and the other five were off by 0.8 eV on average (about 80%). These checks, and any counts of repeated searches, are from calculations in our DFT code, another code. The quickest 26 of 28 steps that were searched afresh in both codes had the same sort of outcome, though in one a search found only a part of the path. Their r²SCAN+rVV10 barriers and other energies differed by a mean 0.018 eV (under 2%), and by at most 0.05 eV but for two reaction energies (0.13 and 0.28 eV), whose searches probably found different products. The other 2 weren't compared.", "In a random 44 steps with a whole barrier, a harder search from another seed moved that by a mean 0.04 eV (3%), and lowered no highest saddle by over 0.05 eV, but in two it found only a barrier 0.3 or 0.5 eV (5 or 48%) higher. Of eight with a partial or stray path, it lowered one by 1.05 eV (75% of those barriers' mean). Of 11 with no barrier, it gave a saddle in one. ", "Energies are electronic ones, extrapolated to no smearing, with no zero-point, thermal or entropy terms and no spin–orbit coupling. They hold for this slab and coverage, and the slab's size wasn't varied for this case."], "reacting_bonds": {"mechanism_searched": "The reacting Ge atom gains Cl, and the Si atom from which it parts gains H.", "site_and_mechanism": "directly", "bonds_to_form": ["Ge72–Cl76", "Si46–H77"], "bonds_to_break": ["Cl76–H77", "Ge72–Si46"]}, "outcome": "One saddle was found on the path.", "values": [{"quantity": "barrier", "definition": "The energy of the saddle less that of the adsorbed complex. The path itself starts 0.17 eV above the latter, and no barrier between those two was calculated.", "eV": {"r²SCAN+rVV10": 1.48, "CCSD(T) on a cluster": 1.86, "HSE06-D3(BJ)": 1.63, "rev-vdW-DF2": 1.43, "RPBE": 1.76, "ωB97M-V on a cluster": 1.78}, "agreement": "The slab's 3 methods with dispersion span 0.20 eV, or 14% of r²SCAN+rVV10's value.", "zero_point_term_to_add_eV": {"r²SCAN+rVV10": -0.07}}, {"quantity": "saddle's energy from the gas", "definition": "The energy of the saddle less that of the reactants apart. It's negative where the saddle lies below the gas's level.", "eV": {"r²SCAN+rVV10": 1.17, "CCSD(T) on a cluster": 1.56, "HSE06-D3(BJ)": 1.29, "rev-vdW-DF2": 1.12, "RPBE": 1.7, "ωB97M-V on a cluster": 1.47}, "agreement": "The slab's 3 methods with dispersion agree on the sign, and span 0.17 eV, or 15% of r²SCAN+rVV10's value. RPBE, without dispersion, has the same sign as r²SCAN+rVV10.", "zero_point_term_to_add_eV": {"r²SCAN+rVV10": -0.02}}, {"quantity": "reverse barrier", "definition": "The energy of the saddle less that of the path's end.", "eV": {"r²SCAN+rVV10": 1.62, "CCSD(T) on a cluster": 1.98, "HSE06-D3(BJ)": 1.65, "rev-vdW-DF2": 1.53, "RPBE": 2.07, "ωB97M-V on a cluster": 1.92}, "agreement": "The slab's 3 methods with dispersion span 0.12 eV, or 7% of r²SCAN+rVV10's value.", "zero_point_term_to_add_eV": {"r²SCAN+rVV10": -0.08}}, {"quantity": "adsorption energy", "definition": "The energy of the adsorbed complex less that of the reactants apart. It's negative where the gas binds, before it reacts. Only places near the reacting sites were searched.", "eV": {"r²SCAN+rVV10": -0.32, "CCSD(T) on a cluster": -0.29, "HSE06-D3(BJ)": -0.33, "rev-vdW-DF2": -0.31, "RPBE": -0.06, "ωB97M-V on a cluster": -0.31}, "agreement": "The slab's 3 methods with dispersion agree on the sign, and span 0.02 eV, or 6% of r²SCAN+rVV10's value. RPBE, without dispersion, has the same sign as r²SCAN+rVV10.", "zero_point_term_to_add_eV": {"r²SCAN+rVV10": 0.05}}, {"quantity": "reaction energy", "definition": "The energy of the products apart less that of the reactants apart. It's negative where the step releases energy. The surface after was relaxed from this path's end, and may not be in its lowest form.", "eV": {"r²SCAN+rVV10": -0.28, "CCSD(T) on a cluster": -0.2, "HSE06-D3(BJ)": -0.12, "rev-vdW-DF2": -0.22, "RPBE": -0.48, "ωB97M-V on a cluster": -0.23}, "agreement": "The slab's 3 methods with dispersion agree on the sign, and span 0.16 eV, or 57% of r²SCAN+rVV10's value. RPBE, without dispersion, has the same sign as r²SCAN+rVV10.", "zero_point_term_to_add_eV": {"r²SCAN+rVV10": 0.05}}, {"quantity": "reaction energy before anything leaves", "definition": "The energy of the path's end less that of the reactants apart.", "eV": {"r²SCAN+rVV10": -0.46, "CCSD(T) on a cluster": -0.42, "HSE06-D3(BJ)": -0.36, "rev-vdW-DF2": -0.4, "RPBE": -0.37, "ωB97M-V on a cluster": -0.45}, "agreement": "The slab's 3 methods with dispersion agree on the sign, and span 0.10 eV, or 22% of r²SCAN+rVV10's value. RPBE, without dispersion, has the same sign as r²SCAN+rVV10.", "zero_point_term_to_add_eV": {"r²SCAN+rVV10": 0.06}}, {"quantity": "desorption energy of what leaves", "definition": "The energy of the products apart less that of the path's end. It includes the surface's relaxation afterwards, and no barrier to it was searched for.", "eV": {"r²SCAN+rVV10": 0.18, "CCSD(T) on a cluster": 0.21, "HSE06-D3(BJ)": 0.24, "rev-vdW-DF2": 0.19, "RPBE": -0.11, "ωB97M-V on a cluster": 0.22}, "agreement": "The slab's 3 methods with dispersion agree on the sign, and span 0.06 eV, or 33% of r²SCAN+rVV10's value. RPBE, without dispersion, has the opposite sign to r²SCAN+rVV10.", "zero_point_term_to_add_eV": {"r²SCAN+rVV10": -0.01}}], "rate_constants": {"about": "log₁₀ of rates in s⁻¹ over one saddle at one site, by harmonic transition-state theory. Each takes its method's energies, and r²SCAN+rVV10's quantum vibrations of the atoms that the zero-point terms cover, with those under 50 cm⁻¹ raised to that. The spread is that of the methods with dispersion. It isn't the whole error, since tunnelling, other paths, anharmonic motion and the other atoms' entropy are left out. None is given where a barrier is too low for the theory, or from a molecule that the method binds by under 3kT. They haven't been checked against measurements, and aren't rates of growth or etching.", "tables": [{"of": "From the gas over the saddle. It's for a free site and an ideal gas at 1 Torr, and holds while adsorbed molecules mostly desorb again. None is given where they would mostly fill the site.", "rates": [{"celsius": 25, "log10_per_second": {"r²SCAN+rVV10": -17.2, "CCSD(T) on a cluster": -23.9, "HSE06-D3(BJ)": -19.3, "rev-vdW-DF2": -16.5, "RPBE": -26.2, "ωB97M-V on a cluster": -22.3}, "spread_in_decades": 7.4}, {"celsius": 250, "log10_per_second": {"r²SCAN+rVV10": -8.9, "CCSD(T) on a cluster": -12.7, "HSE06-D3(BJ)": -10.1, "rev-vdW-DF2": -8.5, "RPBE": -14.0, "ωB97M-V on a cluster": -11.8}, "spread_in_decades": 4.2}, {"celsius": 600, "log10_per_second": {"r²SCAN+rVV10": -4.3, "CCSD(T) on a cluster": -6.6, "HSE06-D3(BJ)": -5.0, "rev-vdW-DF2": -4.1, "RPBE": -7.4, "ωB97M-V on a cluster": -6.1}, "spread_in_decades": 2.5}]}, {"of": "From the adsorbed complex over the saddle. The molecule can desorb instead, so this doesn't rank gases by how readily they react.", "rates": [{"celsius": 25, "log10_per_second": {"r²SCAN+rVV10": -12.3, "CCSD(T) on a cluster": -18.6, "HSE06-D3(BJ)": -14.8, "rev-vdW-DF2": -11.5, "RPBE": null, "ωB97M-V on a cluster": -17.3}, "spread_in_decades": 7.1}, {"celsius": 250, "log10_per_second": {"r²SCAN+rVV10": -2.0, "CCSD(T) on a cluster": -5.6, "HSE06-D3(BJ)": -3.4, "rev-vdW-DF2": -1.6, "RPBE": null, "ωB97M-V on a cluster": -4.9}, "spread_in_decades": 4.0}, {"celsius": 600, "log10_per_second": {"r²SCAN+rVV10": 3.4, "CCSD(T) on a cluster": 1.3, "HSE06-D3(BJ)": 2.6, "rev-vdW-DF2": 3.7, "RPBE": null, "ωB97M-V on a cluster": 1.7}, "spread_in_decades": 2.4}]}, {"of": "Backwards from the path's end over the saddle. The molecule can desorb instead, so this doesn't rank gases by how readily they react.", "rates": [{"celsius": 25, "log10_per_second": {"r²SCAN+rVV10": -14.2, "CCSD(T) on a cluster": -20.3, "HSE06-D3(BJ)": -14.7, "rev-vdW-DF2": -12.6, "RPBE": null, "ωB97M-V on a cluster": -19.3}, "spread_in_decades": 7.7}, {"celsius": 250, "log10_per_second": {"r²SCAN+rVV10": -2.9, "CCSD(T) on a cluster": -6.4, "HSE06-D3(BJ)": -3.2, "rev-vdW-DF2": -2.0, "RPBE": null, "ωB97M-V on a cluster": -5.8}, "spread_in_decades": 4.4}, {"celsius": 600, "log10_per_second": {"r²SCAN+rVV10": null, "CCSD(T) on a cluster": null, "HSE06-D3(BJ)": 2.9, "rev-vdW-DF2": null, "RPBE": null, "ωB97M-V on a cluster": null}}]}]}, "notes": ["A separate search over sites and conformers found no product of this equation alone that lies more than 0.05 eV below this path's."], "states": {"about": "All of these are r²SCAN+rVV10's, unless a key names another method. An atom's number is its place in the cell, and a bonded neighbour is any atom within about 1.3 times the sum of the covalent radii, which at a saddle can be a mere contact. Energies count from the surface before the step, with any arriving gas far away. An imaginary wavenumber is from DFT's curvature along a direction that the optimiser's model gave, so its size is roughly a lower limit. Stiff vibrations are the harmonic ones above 1300 cm⁻¹, of the atoms around the reacting bonds alone. A slab's gap and edges are those of the whole thin slab at its k-points, surface states and underside included, so they aren't the material's own. Those points omit Γ, so they can overstate even the slab's gap, and serve only to compare states. Where a molecule has no bound empty level, its LUMO is a state of its box. The dipole is the whole cell's, and is positive where its positive end is on top. Bader's charges are left out where their basins were doubtful, and on a slab with covalent bonds between like atoms, where their signs can mislead. Hirshfeld's are on another scale, and are usually several times smaller. ", "in_order": [{"state": "the surface before the step", "is": "a minimum", "lengths_Å": {"Ge72–Si46": 2.38}, "stiff_vibrations_per_cm": [2107, 2125], "bonded_neighbours_Å": {"Si46": "Si43 2.35, Si45 2.35, Si37 2.35, Ge72 2.38", "Ge72": "H74 1.53, H73 1.53, F75 1.76, Si46 2.38"}, "hirshfeld_charges_e": {"Si46": 0.0, "Ge72": 0.32}, "gap_eV": {"r²SCAN+rVV10": 1.43, "HSE06-D3(BJ)": 1.85}, "band_edges_from_the_vacuum_eV": {"r²SCAN+rVV10": {"highest_filled": -5.24, "lowest_empty": -3.81}, "HSE06-D3(BJ)": {"highest_filled": -5.49, "lowest_empty": -3.63}}, "dipole_e_Å": -0.12}, {"state": "the arriving gas", "is": "a molecule of HCl", "lengths_Å": {"Cl76–H77": 1.28}, "stiff_vibrations_per_cm": [2979], "bonded_neighbours_Å": {"Cl76": "H77 1.28", "H77": "Cl76 1.28"}, "hirshfeld_charges_e": {"Cl76": -0.11, "H77": 0.11}, "homo_lumo_gap_eV": {"r²SCAN+rVV10": 7.79, "HSE06-D3(BJ)": 8.3}}, {"state": "the adsorbed complex", "is": "a minimum off the path, the lowest that was found with the gas whole, which may lie at another site", "energy_eV": -0.32, "lengths_Å": {"Cl76–H77": 1.3, "H77–F75": 1.77, "Cl76–F75": 3.07}, "stiff_vibrations_per_cm": [2117, 2138, 2685], "bonded_neighbours_Å": {"F75": "Ge72 1.79", "Cl76": "H77 1.30", "H77": "Cl76 1.30"}, "hirshfeld_charges_e": {"F75": -0.21, "Cl76": -0.12, "H77": 0.07}, "gap_eV": {"r²SCAN+rVV10": 1.43, "HSE06-D3(BJ)": 1.85}, "dipole_e_Å": -0.28}, {"state": "the path's start", "is": "a minimum", "energy_eV": -0.14, "lengths_Å": {"Ge72–Cl76": 3.75, "Si46–H77": 4.6, "Cl76–H77": 1.29, "Ge72–Si46": 2.39}}, {"state": "the saddle", "is": "a saddle", "energy_eV": 1.17, "lengths_Å": {"Ge72–Cl76": 2.61, "Si46–H77": 1.79, "Cl76–H77": 1.81, "Ge72–Si46": 2.69}, "angles_deg": {"H77–Cl76–Ge72": 42, "Si46–Ge72–Cl76": 85, "Cl76–H77–Si46": 167, "Ge72–Si46–H77": 40}, "imaginary_wavenumber_per_cm": 726, "stiff_vibrations_per_cm": [2187, 2233], "bonded_neighbours_Å": {"Si46": "H77 1.79, Si45 2.35, Si37 2.35, Si43 2.36, Ge72 2.69", "Ge72": "H74 1.51, H73 1.51, H77 1.76, F75 1.80, Cl76 2.61, Si46 2.69", "Cl76": "Ge72 2.61", "H77": "Ge72 1.76, Si46 1.79"}, "hirshfeld_charges_e": {"Si46": 0.05, "Ge72": 0.38, "Cl76": -0.21, "H77": -0.01}, "gap_eV": {"r²SCAN+rVV10": 1.43, "HSE06-D3(BJ)": 1.85}, "dipole_e_Å": -0.18}, {"state": "the path's end", "is": "a minimum", "energy_eV": -0.46, "lengths_Å": {"Ge72–Cl76": 2.13, "Si46–H77": 1.5, "Cl76–H77": 3.56, "Ge72–Si46": 4.92}, "stiff_vibrations_per_cm": [2148, 2174, 2197], "bonded_neighbours_Å": {"Si46": "H77 1.50, Si45 2.35, Si43 2.35, Si37 2.35", "Ge72": "H74 1.52, H73 1.52, F75 1.73, Cl76 2.13", "Cl76": "Ge72 2.13", "H77": "Si46 1.50"}, "hirshfeld_charges_e": {"Si46": 0.06, "Ge72": 0.46, "Cl76": -0.11, "H77": -0.07}, "gap_eV": {"r²SCAN+rVV10": 1.43, "HSE06-D3(BJ)": 1.85}, "dipole_e_Å": 0.46}, {"state": "the surface after the step", "is": "a minimum", "lengths_Å": {"Si46–H77": 1.5}, "stiff_vibrations_per_cm": [2145], "bonded_neighbours_Å": {"Si46": "H77 1.50, Si45 2.35, Si37 2.35, Si43 2.35", "H77": "Si46 1.50"}, "hirshfeld_charges_e": {"Si46": 0.06, "H77": -0.07}, "gap_eV": {"r²SCAN+rVV10": 1.43, "HSE06-D3(BJ)": 1.85}, "band_edges_from_the_vacuum_eV": {"r²SCAN+rVV10": {"highest_filled": -5.05, "lowest_empty": -3.62}, "HSE06-D3(BJ)": {"highest_filled": -5.27, "lowest_empty": -3.42}}, "dipole_e_Å": 0.0}, {"state": "the leaving gas", "is": "a molecule of GeH₂ClF", "lengths_Å": {"Ge72–Cl76": 2.13}, "stiff_vibrations_per_cm": [2178, 2200], "bonded_neighbours_Å": {"Ge72": "H73 1.52, H74 1.52, F75 1.73, Cl76 2.13", "Cl76": "Ge72 2.13"}, "hirshfeld_charges_e": {"Ge72": 0.46, "Cl76": -0.14}, "homo_lumo_gap_eV": {"r²SCAN+rVV10": 6.98, "HSE06-D3(BJ)": 7.77}}]}, "structures": {"about": "Positions in Å of the reacting groups and the atoms that hold them, with the vacuum along +z. The minima and saddles are r²SCAN+rVV10's. The slab is periodic in its plane, so two bonded atoms may be printed a cell apart.", "the path's start": "Si37 5.77 5.54 13.77; Si43 1.91 5.55 13.78; Si45 3.85 2.21 13.77; Si46 3.84 4.44 14.52; Ge72 4.02 4.33 16.90; H73 4.24 5.66 17.62; H74 3.00 3.45 17.62; F75 5.55 3.47 17.10; Cl76 1.03 6.08 18.33; H77 1.29 6.95 17.42", "the saddle": "Si37 5.80 5.56 13.80; Si43 1.89 5.57 13.80; Si45 3.85 2.18 13.80; Si46 3.85 4.44 14.47; Ge72 4.39 4.12 17.09; H73 5.07 5.29 17.76; H74 3.72 2.95 17.76; F75 5.84 3.29 16.42; Cl76 2.15 5.41 17.46; H77 3.15 4.84 16.07", "the path's end": "Si37 5.77 5.55 13.79; Si43 1.92 5.55 13.77; Si45 3.84 2.22 13.76; Si46 3.84 4.44 14.53; Ge72 5.10 5.89 19.06; H73 6.00 6.74 19.95; H74 4.58 4.58 19.63; F75 6.03 5.49 17.65; Cl76 3.47 7.07 18.38; H77 3.82 4.42 16.03"}, "run_times": ["relaxations with the learned potential PET-MAD and D3(BJ) (75 atoms): 74 s on 8 vCPUs (AMD EPYC).", "search for the step's paths with the learned potential PET-MAD and D3(BJ) (77 atoms): 821 s on 16 vCPUs (AMD EPYC).", "starts for a second search with the learned potential PET-MAD and D3(BJ) (77 atoms): 173 s on 8 vCPUs (AMD EPYC).", "searches for saddles and their ends with a learned potential, and not DFT (77 atoms): 70 s on one shared H100.", "single points on a second search's paths with the learned potential PET-MAD and D3(BJ) (77 atoms): 56 s on 4 vCPUs (AMD EPYC).", "search for the lowest product with the learned potential PET-MAD and D3(BJ) (77 atoms): 83 s on 16 vCPUs (AMD EPYC).", "first guesses at the step's saddles with the learned potential PET-MAD and D3(BJ) (77 atoms): 193 s on 16 vCPUs (AMD EPYC).", "relaxations with a learned potential, and not DFT (72 atoms): 13 s on one shared H100.", "checks of the proposed structures with the learned potential PET-MAD and D3(BJ) (77 atoms): 34 s on 8 vCPUs (AMD EPYC).", "single points of a molecule or a capped cluster in HSE06-D3(BJ), ωB97M-V, r²SCAN+rVV10, in a triple-zeta basis, in PySCF, 7 runs (2 to 19 atoms): 6 to 181 s each on 8 vCPUs (AMD EPYC).", "CCSD(T) of a molecule or a capped cluster in a triple-zeta basis, with MP2 in a quadruple-zeta one, in PySCF, 4 runs (17 to 19 atoms): 347 to 980 s each on 16 vCPUs (AMD EPYC).", "CCSD(T) of a molecule or a capped cluster in a triple-zeta basis, with MP2 in a quadruple-zeta one, in PySCF, 3 runs (2 to 14 atoms): 8 to 63 s each on 8 vCPUs (AMD EPYC)."]}